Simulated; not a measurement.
{"formula": "Ce3FeAlS7", "space_group": "P6_3", "property": "electric field gradients and quadrupole couplings", "method": {"name": "r²SCAN", "program": "dft", "known_error": "In our tests on 74 crystals, none a known magnet or with a U, 83 quadrupole couplings lay typically 10% from the measured ones, but small ones can be far off, and in four salts with nearly degenerate d orbitals Fe's Mössbauer splittings were mostly 1.6 to 3 times too large."}, "notes": ["The gradients are for atoms at rest. Vzz is the tensor's principal value of largest size. A coupling is the size of eQVzz/h, for the isotope's tabulated quadrupole moment Q (Stone, IAEA, INDC(NDS)-0833, 2021). A site's number counts its element's sites in the structure's order.", "Spin–orbit coupling is left out, which can move the gradients at and beside Ce. In our tests it moved some heavy elements' by next to nothing, and Bi's in Bi₂Se₃ by over half.", "The remaining notes are on the crystal's structure and ground state.", "r²SCAN leaves the 4f electron of trivalent Ce at the Fermi level, which can make an insulator a metal. A partly filled 4f shell has several states in r²SCAN, and a calculation can end in one that is up to 0.1 eV per atom above the lowest.", "Beside the open 4f shell of trivalent Ce, Eu or Yb, the gap in r²SCAN usually opens at the 4f levels, and was 4 to 8 times too narrow in our tests on five oxides.", "r²SCAN can choose the wrong magnetic order, or give one to a crystal that really has none."], "caution": "Some of these results are doubtful; see the notes after them.", "values": {"sites": {"Ce": {"Vzz_1e21_V_per_m2": null}, "Fe": {"Vzz_1e21_V_per_m2": 14.4, "asymmetry": 0.18}, "Al": {"Vzz_1e21_V_per_m2": -0.31, "asymmetry": 0.15, "Vzz_axis": "towards a neighbouring S", "isotope": "27Al", "quadrupole_coupling_size_MHz": 1.09, "highest_NQR_line_MHz": 0.324}, "S1": {"Vzz_1e21_V_per_m2": 4.08, "asymmetry": 0.02, "isotope": "33S", "quadrupole_coupling_size_MHz": 6.84, "highest_NQR_line_MHz": 3.42}, "S2": {"Vzz_1e21_V_per_m2": -4.47, "asymmetry": 0.2, "isotope": "33S", "quadrupole_coupling_size_MHz": 7.51, "highest_NQR_line_MHz": 3.78}, "S3": {"Vzz_1e21_V_per_m2": 3.5, "asymmetry": 0.28, "isotope": "33S", "quadrupole_coupling_size_MHz": 5.88, "highest_NQR_line_MHz": 2.98}}}, "structure": {"cell": {"a": 10.041, "c": 6.113}, "sites": [["Ce", "6c", 0.1444, 0.3741, 0], ["Fe", "2a", 0, 0, 0.3035], ["Al", "2b", "1/3", "2/3", 0.422], ["S", "2b", "1/3", "2/3", 0.7856], ["S", "6c", 0.0913, 0.2307, 0.5613], ["S", "6c", 0.0983, 0.5778, 0.2759]], "relaxed_in": "r²SCAN", "starting_structure": "a calculated one from the Materials Project"}, "ground_state": {"method": "r²SCAN", "program": "dft", "energy_above_hull_meV_per_atom": 0, "magnetic_order": "ferrimagnetic"}, "notes_on_the_results": {"notes": ["In 10²¹ V/m², Vzz comes out as −9.59 (asymmetry 0.89) at Ce. That isn't given as a value, since the f shell may be partly filled, and this calculation can't be relied on for which of its orbitals are filled.", "Among the atoms of Al, Vzz lies along 2 different directions.", "The gradients are those of the magnetic state, whose order, uneven filling of the orbitals or slight distortion can give a site a gradient or an asymmetry that the structure's symmetry forbids. Where it makes a site's atoms differ, the largest is given. Vzz runs from −0.31 to −0.27 at Al, from −9.59 to +8.62 at Ce, from −4.47 to −3.03 at S2 and from +3.37 to +3.50 at S3. An NQR line leaves out the hyperfine field of that order, which would split it.", "Where the asymmetry is near 1, Vzz's sign and axis say little.", "The remaining notes are on the crystal's structure and ground state.", "One compound that might be among its lowest competing phases, Ce₆Al₃S₁₄ (from Alexandria, space group P3, with 23 atoms in its primitive cell), went uncalculated, so the energy above the hull may be too low.", "Its opposed Ce and Fe moments are equal, as in an antiferromagnet, and it counts as ferrimagnetic only because the cell that was calculated lacks the symmetry that relates their sites in the structure that is given.", "In its magnetic order, a distortion strains the crystal by up to 0.6% and shifts atoms by up to 0.05 Å, which is averaged out in the structure that is given."]}, "run_times": {"this_property": ["r²SCAN single point with electric field gradients, with its SCF unconverged (24 atoms, 80 k-points, spin-polarised): 11 min on 16 vCPUs (AMD EPYC).", "r²SCAN single point with electric field gradients (24 atoms, 80 k-points, spin-polarised): 42 min on 16 vCPUs (AMD EPYC).", "r²SCAN single point (24 atoms, 80 k-points, spin-polarised): 1.8 h on 16 vCPUs (Intel Xeon).", "Together these used 43 vCPU-hours."]}}